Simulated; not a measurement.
{"formula": "HoTm2YN4", "space_group": "P2/m", "property": "refractive index and optical absorption", "method": {"name": "r²SCAN by independent particles, moved to HSE06's gap, without excitons, local fields, phonons or spin–orbit coupling", "program": "our DFT code", "known_error": "We have no test with 4f electrons held in the core, and in our tests on 54 other crystals with direct gaps over 1.2 eV, it missed the refractive index measured below the gap by 3% on average."}, "notes": ["The 4f electrons of Ho and Tm are held in the core, so every transition from or to them is missing, and the real crystal can absorb light below these onsets.", "The onsets share the error of HSE06's gap. In our tests on six semiconductors with 4f electrons in the core, HSE06's gap was narrower than the measured one, mostly an edge of absorption, by 0.35 eV on average and by up to 0.6.", "The remaining notes are on the crystal's structure and ground state.", "Ho and Tm are calculated as trivalent, with their 4f electrons held in the core, so those moments and levels are left out. Their PAW files are pslibrary's, regenerated with an added f projector that was set by agreement with VASP.", "Tm's empty 4f level may really lie below the conduction band, and narrow the gap."], "caution": "The crystal's structure or ground state is in some doubt; see the notes after the results.", "values": {"refractive_index_at_long_wavelengths": 2.95, "electronic_permittivity": 8.7, "refractive_index_at_589_nm": 3.01, "birefringence_at_long_wavelengths": 0.003, "birefringence_at_589_nm": 0.008, "abbe_number": null, "onset_of_direct_absorption_at_1_per_μm_eV": 1.4, "onset_above_band_gap_eV": 0.41, "onset_of_direct_absorption_at_10_per_μm_eV": 1.55, "direct_absorption_at_589_nm_per_μm": 19, "efficiency_of_an_ideal_solar_cell_0.5_μm_thick_by_direct_absorption_percent": 21.3}, "structure": {"cell": {"a": 5.913, "b": 3.414, "c": 5.914, "beta": 109.47}, "sites": [["Ho", "1a", 0, 0, 0], ["Tm", "1f", 0, 0.5, 0.5], ["Tm", "1g", 0.5, 0, 0.5], ["Y", "1e", 0.5, 0.5, 0], ["N", "2m", 0.2477, 0, 0.7457], ["N", "2n", 0.2504, 0.5, 0.2536]], "relaxed_in": "r²SCAN", "starting_structure": "a calculated one from the Alexandria database"}, "ground_state": {"method": "r²SCAN", "program": "our DFT code", "energy_above_hull_meV_per_atom": 6, "magnetic_order_without_4f_moments": "none"}, "notes_on_the_results": {"notes": ["Every transition is moved up by 0.50 eV, which makes the least direct gap 1.00 eV, as in HSE06. That is also its band gap, to within 0.02 eV.", "The transition across r²SCAN's least direct gap, at Γ, is forbidden or nearly so: its Kane energy 2|p|²/m is under 0.01 eV. The first transition at that point whose mean Kane energy is 1 eV or more lies 0.45 eV higher.", "Direct absorption that is under 1 per μm, but can still matter in a thick piece, begins at the least direct gap of 1.00 eV.", "Up to 8 eV, the mean ε₂, smoothed by 0.1 eV, has a peak of 5.5 at 1.9 eV.", "Light of 589 nm lies above the direct gap, so the index there is the real part of a complex one, which we haven't tested and which can change fast with the wavelength. The mean index doesn't rise from 656 nm to 486, where it is 3.17 and 2.79, so it has no Abbe number.", "Sunlight (AM1.5G) offers 48.5 mA/cm² above the band gap of 0.99 eV, of which a film 500 nm thick on a mirror, with no reflection at its front, absorbs 33.3. With only the radiative loss of a perfect absorber with that gap, a film's efficiency would be 21.3%.", "The remaining notes are on the crystal's structure and ground state.", "In r²SCAN, a gap as narrow as this crystal's is often half the real one, or less."]}, "run_times": {"this_property": ["Our DFT code, HSE06 single point with band energies (8 atoms, 128 k-points, bands at 2 k-points): 71 s on 16 vCPUs (Intel Xeon).", "Our DFT code, r²SCAN single point with independent-particle optics (8 atoms, 250 k-points, 77 bands, k·p interpolation between the k-points): 85 s on 4 vCPUs (Intel Xeon).", "Our DFT code, r²SCAN single point with independent-particle optics (8 atoms, 250 k-points, 1 k-point for the optics, 31 empty bands): 31 s on 4 vCPUs (Intel Xeon).", "Together these used 27 vCPU-minutes."]}}